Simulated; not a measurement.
{"formula": "LaFeCoAs2", "space_group": "I-4m2", "property": "altermagnetism and spin splitting", "method": {"name": "r²SCAN", "program": "dft", "known_error": "Its classing of a given order agreed with a second analysis for all 137 antiferromagnets in our tests, so it is as sure as the calculated order and structure."}, "notes": ["The remaining notes are on the crystal's structure and ground state.", "r²SCAN puts the magnetic metals Cr, Fe and Co too low in energy beside many of their compounds, so one that has been made can seem unstable, most of all where that element is among its competing phases.", "r²SCAN can give a metal moments that are too large, or that the real one lacks, and can choose the wrong order."], "structure": {"cell": {"a": 3.971, "c": 11.608}, "sites": [["La", "2a", 0, 0, 0], ["Fe", "2c", 0, 0.5, 0.25], ["Co", "2d", 0, 0.5, 0.75], ["As", "4e", 0, 0, 0.3609]], "relaxed_in": "r²SCAN", "starting_structure": "a calculated one from the Alexandria database"}, "values": {"is_altermagnet": false, "largest_spin_moment_within_a_sphere_μB": 2.46}, "ground_state": {"method": "r²SCAN", "program": "dft", "energy_above_hull_meV_per_atom": 170, "magnetic_order": "antiferromagnetic"}, "notes_on_the_results": {"notes": ["In the calculated order, spins are opposed in half of the Co–Fe pairs at 2.81 Å and in all of the Co–Co pairs at 3.97 Å. The real crystal's pattern can be another.", "It isn't an altermagnet, since a translation takes one spin's atoms to the other's, which makes the two spins' bands the same at every k-point. None of the orders that were searched is one."]}}